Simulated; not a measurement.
{"formula": "Na2CaCoO4", "space_group": "I-4", "property": "effective masses", "method": {"name": "r²SCAN+U without spin–orbit coupling or phonons, as the bare bands' conductivity masses, averaged over each edge's carriers at 300 K", "program": "The DFT code and BoltzTraP2 26.3.1"}, "notes": ["A carrier's mass is the harmonic mean over directions.", "The distance to the next band is the least at one k-point, among the states within 0.1 eV of the edge.", "The moments are held in their order, which a real crystal may have lost at 300 K. Another order, even of nearly the same energy, can halve or double a heavy mass.", "Values are capped at 50 mₑ. A heavier mass is only rough, and the interpolation's noise can make it far too light.", "The magnetic cell is 4 times as large as the crystal's primitive cell. That folds the bands, so the next band can be the same one, brought from another wavevector.", "These masses can depend strongly on the U, and with the same U two codes differed by a quarter in one of our tests. Real carriers in such a crystal may hop as small polarons, which are left out.", "The remaining notes are on the crystal's structure and ground state.", "In our tests on oxides, the gap in r²SCAN with a U missed measured ones by 0.5 eV on average, and was about as often too wide as too narrow.", "r²SCAN+U can choose the wrong magnetic order, or give one to a crystal that really has none."], "caution": "Some of these results are doubtful; see the notes after them.", "values": {"electron_mass_mₑ": "over 50", "electron_masses_by_direction_mₑ": {"in the ab plane": "over 50", "along c": "over 50"}, "electron_density_of_states_mass_mₑ": 22, "effective_density_of_conduction_states_at_300_K_per_cm3": 2.6e+21, "distance_to_the_next_conduction_band_of_its_spin_eV": 0.0, "hole_mass_mₑ": 18, "hole_masses_by_direction_mₑ": {"in the ab plane": 14, "along c": 41}, "hole_density_of_states_mass_mₑ": 14, "effective_density_of_valence_states_at_300_K_per_cm3": 1.3e+21, "distance_to_the_next_valence_band_of_its_spin_eV": 0.0}, "structure": {"cell": {"a": 5.578, "c": 6.525}, "sites": [["Na", "2a", 0, 0, 0], ["Na", "2c", 0, 0.5, 0.25], ["Ca", "2b", 0, 0, 0.5], ["Co", "2d", 0, 0.5, 0.75], ["O", "8g", 0.2172, 0.2803, 0.684]], "relaxed_in": "r²SCAN+U (U = 2.3 eV on Co)", "starting_structure": "a calculated one from the Alexandria database"}, "ground_state": {"method": "r²SCAN+U", "program": "dft", "energy_above_hull_meV_per_atom": 95, "magnetic_order": "antiferromagnetic"}, "notes_on_the_results": {"notes": ["Electrons: 70 mₑ in the ab plane and 57 along c, with a harmonic mean of 65. Their density-of-states mass, with all bands and valleys, is 21.9 mₑ. At the edge's own wavevector, the next band of its spin lies 0.09 eV higher. Among the states within 0.1 eV of the edge, that vertical distance falls to zero.", "The gap of these bands, 1.59 eV, is well under HSE06's, 2.87, but HSE06 can overstate the gaps of such compounds, so either may be the nearer."], "on_the_method": {"known_error": "We have no test on magnets or on bands as narrow as its electrons' and holes', whose masses depend strongly on the functional and the U, and whose real carriers often hop as small polarons."}}, "run_times": {"this_property": ["r²SCAN+U single point with band energies, 4 runs (32 atoms, 128 k-points, spin-polarised): from 52 s (bands at 24 k-points) to 8.7 min (bands at 320 k-points) on 16 vCPUs (Intel Xeon), summing to 18 min.", "BoltzTraP2, band interpolation and Boltzmann transport (32 atoms, 20 bands, 75 irreducible k-points): 5 s on 4 vCPUs (AMD EPYC).", "Together these used 4.8 vCPU-hours."]}}